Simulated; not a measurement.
{"formula": "LaPtGe", "space_group": "I4_1md", "property": "electron–phonon coupling and superconductivity", "method": {"name": "Harmonic phonons and their coupling to the electrons by linear response in PBEsol, with spin–orbit coupling, and then the isotropic Eliashberg equations, with an assumed μ* of 0.13, the conventional value (arXiv:cond-mat/9604124), which we take at the phonons' root mean square energy", "program": "dft", "known_error": "In our tests on 11 heavy superconductors it gave 0.4 to 3.4 times the measured transition temperatures, and typically 0.8 times."}, "notes": ["The mesh of phonons stands for a supercell 12 Å wide. The electrons' smearing of 0.4 eV, with which the phonons were calculated, can hide a weak charge-density wave. For the sums over the Fermi surface, the phonons and their coupling were interpolated onto a much denser mesh.", "Our own script gets the gap at 0 K, which is Δ and not 2Δ, from the isotropic transition by Mitrović's fit, the coherence length from that gap, and the penetration depth from λ and the plasma energy, as means over directions for a crystal without defects.", "It's in PBEsol since we don't run r²SCAN's linear response with spin–orbit coupling."], "caution": "Some of these results are doubtful; see the notes after them.", "values": {"electron_phonon_coupling_lambda": 0.86, "lambda_by_the_element_that_moves": {"La": 0.26, "Pt": 0.38, "Ge": 0.21}, "three_lowest_branches_share_of_lambda_percent": 39, "most_strongly_coupled_share_of_the_zone_that_gives_half_of_lambda_percent": 40, "superconducting_temperature_K": 4.3, "superconducting_temperature_at_other_mu_star_K": {"0.10": 5.4, "0.16": 3.4}, "superconducting_temperature_anisotropic_K": 4.5, "superconducting_temperature_by_mcmillans_formula_K": 4.5, "superconducting_temperature_by_allen_and_dynes_formula_K": 4.7, "superconducting_gap_meV": 0.69, "gap_spread_percent": 47, "london_penetration_depth_nm": 93, "coherence_length_nm": 57, "sommerfeld_coefficient_with_phonon_enhancement_mJ_per_K2_per_mol_of_formula_units": 7.8, "states_of_both_spins_at_fermi_level_per_eV_per_atom": 0.59, "plasma_energy_eV": 2.9, "root_mean_square_fermi_speed_1e6_m_per_s": 0.35, "coupling_weighted_logarithmic_mean_phonon_energy_meV": 8.8, "coupling_weighted_root_mean_square_phonon_energy_meV": 11, "lambda_times_mean_square_phonon_energy_meV2": 100, "phonon_energy_below_which_half_of_lambda_lies_meV": 8.3, "highest_phonon_energy_meV": 30}, "measured": ["The measured electron–phonon coupling is 0.67, by McMillan's formula from the critical temperature, on a polycrystal (Sajilesh et al., arXiv:1810.03271, 2018).", "The measured superconducting critical temperature is 2.9 K, by heat capacity, on a polycrystal (Sajilesh et al., arXiv:1810.03271, 2018).", "The measured Sommerfeld coefficient is 7.12 mJ/K² per mole of formula units, from 3.2 to 7.7 K, by heat capacity, on a polycrystal (Sajilesh et al., arXiv:1810.03271, 2018).", "The coupling isn't measured directly. It is fitted to a tunnelling spectrum, or worked out from the critical temperature with an assumed Coulomb repulsion.", "A measured coefficient includes the enhancement of the electrons' mass by phonons and by spin fluctuations.", "Measured: Sommerfeld coefficient 2.37 mJ/(K² mol of atoms) (from 3.2 to 7.7 K, by heat capacity, on a polycrystal).", "Measured: electron–phonon coupling constant 0.67 (tetragonal LaPtSi-type, ordered ternary variant of alpha-ThSi2, by McMillan's formula, specific heat and Tc).", "Measured: superconducting temperature 3.4 K.", "Measured: superconducting temperature 3.53 K (tI12 (LaPtSi type))."], "structure": {"cell": {"a": 4.289, "c": 15.044}, "sites": [["La", "4a", 0, 0, 0], ["Pt", "4a", 0, 0, 0.4146], ["Ge", "4a", 0, 0, 0.5808]], "relaxed_in": "r²SCAN", "starting_structure": "a calculated one from the Materials Project"}, "ground_state": {"method": "r²SCAN", "program": "dft", "energy_above_hull_meV_per_atom": 0, "magnetic_order": "none"}, "notes_on_the_results": {"notes": ["The values aren't for the structure given, but for the one to which it relaxes again in PBEsol without spin–orbit coupling, where its volume is 2.8% smaller.", "The anisotropic transition temperature is from equations that let the gap vary over the Fermi surface, and follow the density of states away from the Fermi level. At a quarter of that temperature, the middle 90% of the states at the Fermi level have gaps of 0.54 to 0.87 meV, a spread of 47% of their mean.", "With an eighth of the points on the mesh for the Fermi surface, λ comes out 1% lower, and the transition 0.1 K lower. The full mesh's density of states is within 3% of the converged one. The phonons' own mesh wasn't refined. The phonons were calculated directly at none of the wavevectors that would double the primitive cell, so an instability there could be missed."]}, "run_times": {"this_property": ["PBEsol single point, 2 runs (6 atoms): 6 s (64 k-points) and 22 s (800 k-points) on 4 vCPUs (Intel Xeon).", "PBEsol relaxation (6 atoms, 288 k-points, 5 steps): 15 s on 4 vCPUs (Intel Xeon).", "PBEsol+SOC DFPT electron–phonon coupling with its ground state, Boltzmann resistivity and Eliashberg equations (6 atoms, 243 k-points, 9-point q-mesh, 4,608-point fine k- and q-mesh): 56 min on 60 vCPUs (Intel Xeon).", "Together these used 56 vCPU-hours."]}}